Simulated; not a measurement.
{"material": "amorphous Hf₅₂Lu₃₅Al₁₃ oxide", "family": "amorphous high-κ oxides", "design": {"base": "Hf", "second": "Al", "second_percent": 13, "third": "Lu", "third_percent": 35, "fourth": null, "fourth_percent": 0, "nitrogen": 0}, "nominal_atomic_percent": {"Al": 4.71, "Hf": 18.84, "Lu": 12.68, "O": 63.77}, "method": "One cell of this glass, which learned potentials quenched from the melt and DFT then relaxed. One cell's values scatter about the glass's. Springs kept the hot anions from pairing. So fast a quench leaves more disorder than a real glass has, and the composition may really crystallise or unmix. VASP then calculated the cells in r²SCAN+rVV10 at one k-point, without spin. A cell counts as relaxed if no force is over 0.15 eV/Å. A learned potential proposes how the ions follow a strain or a field, and directions in which it slides are pinned. That can leave one cell's modulus a fifth too high. The moduli are Voigt's averages, an upper bound. Neighbours are counted within 1.32 times the cation's usual distance to its three nearest anions, and their means are over the cations. The mean bond length averages each kind of bond's median. The formation energy is from the elements' crystals and molecules, whose runs had their own cutoff and k-meshes, with no correction. The electrons' responses are plain r²SCAN's. The spectrum is of independent electrons on a finer mesh, with the empty bands raised by HSE06's shift. Tauc's line is fitted where α is 30,000 to 200,000 per cm, and no gap is given where it ends well below the cells' lowest transitions. The index is at 633 nm, from ε∞ in a finite field, with that spectrum's dispersion.", "check_against_measurements": {"summary": "Against measurements on dense films and bulk glasses of oxides and oxynitrides, this method's mean error, and its root-mean-square error in a change, were: density 1% low and 5% (45 cases); Young's modulus 18% low and 21% (29 cases); index 1% high and 3% (34 cases); dielectric constant κ 3% low and 37% (76 cases); Tauc gap 13% low and 23% (31 cases, and 1 with no value). Over amorphous materials of all sorts, they were 1% high and 2% for 50 bond lengths, and 1% high and 13% for 53 coordination numbers. No formation energy or thermal conductivity was compared.", "properties": {"density": {"bar": "met", "least_change_taken_as_resolved": "12%"}, "Young's modulus": {"bar": "missed, with an error in a change of 21% (23% among films), against a bar of 11% and 64% for predicting no change", "least_change_taken_as_resolved": "26%"}, "refractive index": {"bar": "missed, with an error in a change of 4.1% among films, against a bar of 3.5% and 19% for predicting no change", "least_change_taken_as_resolved": "7%"}, "dielectric constant κ": {"bar": "missed, with an error in a change of 37% (45% among films), against a bar of 15% and 90% for predicting no change", "least_change_taken_as_resolved": "57%"}, "Tauc gap": {"bar": "missed, with an error in a change of 23%, against a bar of 9% and 39% for predicting no change", "least_change_taken_as_resolved": "26%"}, "mean bond length": {"bar": "missed, with an error in a change of 2.7% among films, against a bar of 2% and 22% for predicting no change", "least_change_taken_as_resolved": "4%"}, "mean coordination number": {"bar": "missed, with an error in a change of 13% (15% among films), against a bar of 10% and 69% for predicting no change", "least_change_taken_as_resolved": "17%"}}}, "atoms_in_the_cell": {"Al": 5, "Hf": 19, "Lu": 13, "O": 65}, "density_g_per_cm3": 8.55, "youngs_modulus_gpa": 131.257, "mean_coordination": 5.946, "mean_bond_length_angstrom": 2.117, "formation_energy_ev_per_atom": -3.69, "static_dielectric_constant": 13.878, "refractive_index": 1.98, "tauc_gap_ev": 5.739, "bulk_modulus_gpa": 96.474, "shear_modulus_gpa": 51.544, "electronic_dielectric_constant": 3.817, "hse06_gap_between_levels_at_gamma_ev": 5.478, "failures": [], "structure_from_the_learned_potential": {"cubic_cell_side_angstrom": 11.028, "positions_angstrom": {"Al": [[3.19, 7.01, 5.785], [7.542, 0.209, 9.14], [10.235, 5.203, 3.877], [0.657, 6.061, 6.575], [5.605, 5.735, 7.193]], "Hf": [[2.15, 2.269, 0.087], [3.823, 3.335, 5.869], [2.29, 10.77, 8.649], [4.094, 10.407, 5.976], [10.82, 2.879, 8.439], [1.68, 8.055, 0.054], [1.572, 7.323, 3.247], [7.732, 2.894, 3.49], [7.7, 0.21, 1.928], [6.478, 9.029, 10.866], [10.537, 0.17, 10.458], [5.792, 9.092, 3.502], [7.279, 8.728, 7.081], [1.274, 1.402, 5.406], [5.014, 5.555, 3.481], [2.481, 4.773, 8.737], [4.676, 5.445, 10.886], [0.189, 5.219, 0.257], [7.365, 2.755, 7.31]], "Lu": [[0.513, 10.413, 2.576], [8.027, 3.337, 10.589], [4.595, 2.059, 8.905], [9.132, 0.59, 5.595], [8.836, 5.939, 7.135], [3.98, 7.67, 8.679], [10.067, 8.35, 9.17], [2.107, 3.654, 3.092], [10.311, 2.145, 1.943], [4.312, 1.254, 3.152], [8.959, 8.145, 4.241], [0.405, 9.165, 6.241], [7.795, 6.153, 1.527]], "O": [[9.617, 3.687, 3.308], [1.229, 6.526, 1.38], [3.544, 1.367, 5.205], [4.096, 10.227, 3.862], [7.988, 2.593, 5.451], [2.856, 9.147, 9.744], [6.765, 2.028, 9.289], [1.07, 1.651, 3.399], [9.871, 2.15, 10.352], [5.85, 9.879, 1.651], [0.062, 10.874, 4.814], [2.005, 10.811, 6.508], [2.802, 6.361, 10.141], [1.051, 3.832, 9.95], [4.063, 5.394, 1.771], [6.168, 7.207, 2.985], [3.245, 2.281, 1.712], [9.123, 9.48, 6.111], [7.959, 7.986, 0.434], [0.887, 1.195, 9.182], [7.865, 0.744, 7.404], [0.932, 5.391, 3.543], [4.52, 5.472, 5.749], [0.948, 0.847, 0.878], [10.744, 1.862, 6.655], [0.587, 9.658, 8.314], [6.357, 1.34, 3.1], [6.553, 4.875, 0.091], [8.097, 2.329, 1.443], [4.185, 0.169, 7.822], [2.017, 8.901, 1.927], [5.689, 7.452, 7.391], [7.797, 7.221, 5.754], [8.953, 1.111, 3.499], [2.484, 6.236, 7.298], [5.186, 7.479, 10.553], [3.258, 0.935, 10.103], [7.279, 0.005, 10.966], [0.166, 9.319, 10.963], [1.893, 3.398, 5.275], [5.407, 2.637, 6.915], [10.687, 7.312, 7.336], [6.536, 9.725, 8.872], [0.222, 6.819, 10.083], [4.613, 5.381, 8.618], [8.253, 7.559, 8.405], [0.598, 4.61, 7.685], [9.704, 11.011, 1.379], [7.022, 4.798, 7.124], [1.43, 7.264, 5.38], [3.457, 8.59, 6.581], [8.967, 3.669, 8.377], [9.153, 10.414, 9.291], [5.978, 9.636, 5.589], [10.25, 5.489, 5.586], [9.273, 6.421, 3.037], [0.006, 8.557, 3.673], [2.968, 3.079, 7.752], [0.847, 3.581, 1.361], [6.78, 4.636, 3.097], [3.669, 3.683, 10.297], [3.553, 7.095, 4.003], [4.251, 3.6, 3.881], [9.305, 4.947, 0.429], [7.741, 9.651, 3.368]]}}, "structure_relaxed_by_dft": {"cubic_cell_side_angstrom": 10.993, "positions_angstrom": {"Al": [[3.217, 7.094, 5.817], [7.435, 0.191, 9.108], [10.266, 5.196, 3.838], [0.668, 6.146, 6.565], [5.552, 5.66, 7.161]], "Hf": [[2.111, 2.288, 0.028], [3.773, 3.299, 5.84], [2.376, 10.803, 8.671], [4.105, 10.416, 5.976], [10.797, 2.897, 8.361], [1.688, 8.044, 0.069], [1.658, 7.332, 3.239], [7.737, 2.878, 3.444], [7.676, 0.174, 1.911], [6.475, 8.989, 10.833], [10.574, 0.119, 10.256], [5.764, 9.0, 3.523], [7.239, 8.655, 7.043], [1.244, 1.339, 5.346], [5.016, 5.519, 3.523], [2.444, 4.825, 8.709], [4.622, 5.426, 10.914], [0.188, 5.222, 0.29], [7.342, 2.723, 7.247]], "Lu": [[0.48, 10.299, 2.414], [8.003, 3.325, 10.522], [4.592, 2.164, 8.895], [9.072, 0.519, 5.538], [8.824, 5.864, 7.132], [4.032, 7.673, 8.692], [9.864, 8.257, 9.349], [2.124, 3.606, 3.056], [10.284, 2.101, 1.885], [4.293, 1.216, 3.104], [8.992, 8.067, 4.236], [0.382, 9.196, 6.43], [7.744, 6.129, 1.501]], "O": [[9.648, 3.654, 3.321], [1.249, 6.525, 1.397], [3.497, 1.332, 5.179], [4.1, 10.167, 3.881], [7.958, 2.524, 5.398], [2.846, 9.142, 9.726], [6.747, 2.034, 9.226], [1.069, 1.56, 3.33], [9.819, 2.078, 10.158], [5.864, 9.775, 1.677], [0.045, 10.748, 4.825], [1.982, 10.808, 6.578], [2.809, 6.37, 10.133], [0.998, 3.883, 9.897], [3.993, 5.38, 1.841], [6.179, 7.138, 2.912], [3.229, 2.26, 1.652], [9.104, 9.388, 6.163], [8.038, 7.968, 0.325], [1.011, 1.319, 9.137], [7.798, 0.688, 7.372], [1.012, 5.395, 3.557], [4.456, 5.401, 5.729], [0.919, 0.835, 0.77], [10.685, 1.821, 6.619], [0.465, 9.838, 8.565], [6.352, 1.335, 3.076], [6.495, 4.829, 0.117], [8.078, 2.329, 1.411], [4.221, 0.263, 7.8], [2.136, 8.878, 1.908], [5.62, 7.383, 7.271], [7.753, 7.168, 5.719], [8.944, 1.074, 3.436], [2.496, 6.295, 7.297], [5.195, 7.433, 10.583], [3.326, 0.951, 10.105], [7.107, 0.03, 10.924], [0.122, 9.263, 0.124], [1.843, 3.328, 5.231], [5.382, 2.648, 6.864], [10.675, 7.348, 7.436], [6.43, 9.632, 8.834], [0.248, 6.796, 10.068], [4.61, 5.345, 8.625], [8.149, 7.444, 8.401], [0.58, 4.658, 7.608], [9.621, 0.003, 1.252], [6.984, 4.758, 7.044], [1.456, 7.354, 5.384], [3.425, 8.658, 6.67], [8.938, 3.705, 8.281], [8.994, 10.313, 9.348], [5.967, 9.608, 5.604], [10.236, 5.658, 5.513], [9.271, 6.358, 2.96], [0.028, 8.464, 3.521], [2.941, 3.133, 7.73], [0.849, 3.566, 1.33], [6.771, 4.613, 3.103], [3.597, 3.714, 10.282], [3.679, 7.196, 4.064], [4.257, 3.544, 3.857], [9.267, 4.912, 0.397], [7.73, 9.596, 3.41]]}}, "run_times": ["melt and quench on the learned potential PET-MAD-S 1.6 (with VASP's single points, to correct its pressure), 5 runs (102 atoms): 9,421 to 22,296 s each on 4 vCPUs (AMD EPYC).", "r²SCAN+rVV10 relaxation in VASP, 6 runs (97 to 102 atoms): 1,246 to 6,004 s each on 16 vCPUs (AMD EPYC, Intel Xeon).", "r²SCAN response to a field in VASP, 4 runs (97 to 102 atoms): 1,872 to 3,691 s each on 16 vCPUs (AMD EPYC, Intel Xeon).", "r²SCAN+rVV10 force constants in VASP, 4 runs (97 to 102 atoms): 926 to 1,792 s each on 16 vCPUs (AMD EPYC, Intel Xeon).", "r²SCAN+rVV10 elastic constants in VASP, 6 runs (97 to 102 atoms): 1,351 to 2,890 s each on 16 vCPUs (AMD EPYC, Intel Xeon).", "HSE06 levels in VASP, 4 runs (97 to 102 atoms): 442 to 764 s each on 16 vCPUs (AMD EPYC).", "r²SCAN optical spectrum in VASP, 4 runs (97 to 102 atoms): 1,281 to 2,428 s each on 16 vCPUs (AMD EPYC, Intel Xeon).", "melt and quench on the learned potential PET-MAD-S 1.6 (97 atoms): 11,034 s on 4 vCPUs (AMD EPYC)."]}